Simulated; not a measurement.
{"material": "GaN with Mg on 8.33% of the cation sites and Zr on 8.33% of the cation sites, as a (0001) film at 0% biaxial strain", "series": ["GaN with 4 Mg on cation sites and 4 X on cation sites, in a cell of 48 formula units, as a film at 0% strain: the element X changes", "GaN with 4 X on cation sites and 4 Zr on cation sites, in a cell of 48 formula units, as a film at 0% strain: the element X changes", "GaN with n Mg on cation sites and n Zr on cation sites, in a cell of 48 formula units, as a film at 0% strain: the number n changes", "GaN with 4 Mg on cation sites and 4 Zr on cation sites, in a cell of 48 formula units, as a film: the strain changes"], "method": "Plane-wave PAW DFT in our DFT code, with static nuclei, in a neutral periodic cell of 48 formula units, Ga40Mg4Zr4N48. Structures were searched with the learned potential PET-MAD, which also proposed the steps, and relaxed on r²SCAN+rVV10's forces at the k-point (¼, ¼, ¼). Values in r²SCAN, PBEsol and LDA are each relaxed again in that functional, on its own lattice, and HSE06's are single points on the r²SCAN+rVV10 structures. Energies, gaps and charges are taken on four k-points that include Γ, after a search for lower electronic states, which also tries spin in the main method, and in the others if the gap is narrow. A gap is between the last filled and the first empty level there, a defect's included. The smooth cutoff is centred at 570 eV, or 510 eV in HSE06. The film is a bulk cell with no surfaces, whose plane is held at this strain from the same composition's stress-free wurtzite phase (positive is tensile). Its height is free. The cations are in one fixed quasi-random arrangement. Coordinations are Hoppe's effective ones, with their weighted bond lengths. The dopants' and vacancies' sites aren't searched again in the reversed state, so it can differ in energy. Uniform reversal is a climbing elastic band on which the columns of atoms along c are held in step. The atoms are otherwise free. A barrier is its top over the starting state. That top wasn't tested for a second unstable direction, so a lower way may lie beside it. The polarisation is half the charge that a reversal moves along c, by Berry phases. Those phases, and the images' and the reversed state's energies, are at (¼, ¼, ¼). The steepest slope is the field along c at which the band's own path would run downhill throughout. Nothing is relaxed in a field, so it only estimates the intrinsic coercive field. Real films switch by nuclei and moving walls, at lower fields. The free path holds no atoms, and its barrier depends on the cell's size. It was searched with PET-MAD, on which its way between the saddles rests. The other methods have only the saddle that is highest in the main one.", "known_errors": ["The checks against measurements give mean differences, for r²SCAN+rVV10 unless another method is named. Our marks were set beforehand. A value's is in brackets, and changes between compositions or stresses have to be within 50% of their size, with 80% going the right way.", "The polarisation, against the remanent one of AlScN, AlBN, AlYN, AlGdN, GaScN and ZnMgO films: 7% off on 15 values (mark 10%); the changes are 37% off; 6 of 6 go the right way. This met our marks.", "The steepest slope of a uniform reversal's energy against its polarisation, in stress-free cells, against alloy films' coercive fields: 4.0 times as large on 9 values (mark 50%). This missed our marks. In clamped AlScN it's 6 times. Films switch by nuclei and moving walls.", "That slope's relative changes, against those of coercive fields: the changes are 39% off; 12 of 14 go the right way. This met our marks.", "Barriers have no measured values. Other dopants weren't checked, nor the effects of vacancies.", "VASP's r²SCAN+rVV10 differs by 1% on 6 barriers (of 228 meV per formula unit on average).", "In undoped crystals, on 24 barriers (of 409 meV per formula unit on average), the differences from the RPA are 3% for r²SCAN+rVV10, 4% for r²SCAN, 8% for PBEsol, 4% for LDA and 2% for HSE06.", "The free path is searched twice, the second time harder, and the lower sound one is kept. ", "Our DFT code warns that the Berry phases' mesh is coarse, but 2×2×4 k-points changed 7 polarisations by 0.2% at most.", "Another quasi-random arrangement of the dopants changed 12 uniform barriers by 4% on average, and 19 meV per formula unit at most."], "starting_state": {"r²SCAN+rVV10": {"a_A": 3.232, "c_A": 5.192, "c_over_a": 1.606, "mean_u": 0.3808, "least_and_most_buckling_of_a_column_A": [0.45, 0.67], "volume_per_cation_site_A3": 23.49, "by_element": {"Ga": {"coordination": 4.0, "bond_A": 1.95, "bader_charge_e": 1.66}, "Mg": {"coordination": 4.0, "bond_A": 2.059, "bader_charge_e": 1.7}, "Zr": {"coordination": 4.0, "bond_A": 2.06, "bader_charge_e": 2.3}, "N": {"coordination": 3.9, "bond_A": 1.966, "bader_charge_e": -1.71}}, "mean_stress_in_the_plane_GPa": 0.0}, "gap_eV": {"r²SCAN+rVV10": 2.29, "HSE06": 3.13}}, "uniform_reversal": {"by the layered hexagonal structure": {"motion": "Each buckled layer flattens, and buckles the other way.", "barrier_meV_per_formula_unit": {"r²SCAN+rVV10": 434.2, "r²SCAN": 430.6, "PBEsol": 412.2, "LDA": 431.5, "HSE06": 435.3}, "polarisation_uC_per_cm2": {"r²SCAN+rVV10": 126.0, "r²SCAN": 125.5, "PBEsol": 125.7, "LDA": 128.1}, "steepest_slope_as_a_field_there_and_back_MV_per_cm": {"r²SCAN+rVV10": [35.3, 35.1], "r²SCAN": [35.0, 34.6], "PBEsol": [33.4, 33.2], "LDA": [35.2, 35.1]}, "reversed_state's_energy_meV_per_formula_unit": {"r²SCAN+rVV10": 3.0, "r²SCAN": 3.0, "PBEsol": 3.0, "LDA": 3.0}, "r²SCAN+rVV10": {"anions'_mean_travel_against_the_cations_A": 1.236, "effective_charge_of_an_anion_over_that_travel_e": -2.99, "images": {"charge_switched_uC_per_cm2": [0.0, 2.2, 9.0, 23.2, 47.0, 80.4, 125.3, 172.5, 208.0, 232.3, 244.7, 249.7, 251.9], "energy_meV_per_formula_unit": [0.0, 3.3, 21.8, 75.1, 193.8, 348.0, 434.4, 340.6, 173.4, 58.8, 17.7, 5.6, 3.0], "largest_force_left_eV_per_A": 0.06}}, "top": {"r²SCAN+rVV10": {"a_A": 3.232, "c_A": 4.973, "c_over_a": 1.539, "mean_u": 0.4994, "least_and_most_buckling_of_a_column_A": [-0.01, 0.01], "volume_per_cation_site_A3": 22.5, "by_element": {"Ga": {"coordination": 3.1, "bond_A": 1.861, "bader_charge_e": 1.69}, "Mg": {"coordination": 3.5, "bond_A": 1.991, "bader_charge_e": 1.7}, "Zr": {"coordination": 3.9, "bond_A": 2.032, "bader_charge_e": 2.32}, "N": {"coordination": 3.2, "bond_A": 1.88, "bader_charge_e": -1.74}}, "mean_stress_in_the_plane_GPa": -18.1}, "gap_eV": {"r²SCAN+rVV10": 2.07, "HSE06": 2.87}}}}, "lowest_free_path_found": {"search": "PET-MAD relaxed 10 paths, towards 1 reversed state. The one that was kept, by its r²SCAN+rVV10 top, began as the route by the layered hexagonal structure, taken by single columns. It has 17 high summits in PET-MAD, of which r²SCAN+rVV10 refined 1.", "barrier_meV_per_formula_unit": {"r²SCAN+rVV10": 103.7, "r²SCAN": 97.8, "PBEsol": 97.0, "LDA": 103.7, "HSE06": 95.1}, "r²SCAN+rVV10": {"barrier_eV_per_cell": 4.98, "barrier_over_the_lowest_uniform_one": 0.24, "columns_at_the_top": {"under a fifth of the way": 8, "on their way": 1, "over four fifths of the way": 15}}, "top": {"r²SCAN+rVV10": {"a_A": 3.232, "c_A": 5.286, "c_over_a": 1.635, "mean_u": 0.5381, "least_and_most_buckling_of_a_column_A": [-0.71, 0.65], "volume_per_cation_site_A3": 23.91, "by_element": {"Ga": {"coordination": 3.9, "bond_A": 1.943, "bader_charge_e": 1.66}, "Mg": {"coordination": 3.9, "bond_A": 2.05, "bader_charge_e": 1.7}, "Zr": {"coordination": 4.0, "bond_A": 2.054, "bader_charge_e": 2.3}, "N": {"coordination": 3.9, "bond_A": 1.958, "bader_charge_e": -1.72}}, "mean_stress_in_the_plane_GPa": -1.6}, "gap_eV": {"r²SCAN+rVV10": 2.09, "HSE06": 2.92}}}, "changes": {"from": "GaN with Mg on 8.33% of the cation sites and Zr on 8.33% of the cation sites, stress-free", "the barrier to uniform reversal by the layered hexagonal structure, in meV per formula unit": {"r²SCAN+rVV10": 95.2, "r²SCAN": 84.1, "PBEsol": 92.4, "LDA": 100.9, "HSE06": 94.4, "methods_agree_on_the_sign": "yes"}, "the barrier on the lowest free path found, in meV per formula unit": {"r²SCAN+rVV10": 1.1, "r²SCAN": 0.8, "PBEsol": 1.0, "LDA": 1.1, "HSE06": 1.7, "methods_agree_on_the_sign": "too close to tell"}, "the polarisation that reverses by the layered hexagonal structure, in μC/cm²": {"r²SCAN+rVV10": 0.1, "r²SCAN": 0.0, "PBEsol": 0.0, "LDA": 0.1, "methods_agree_on_the_sign": "too close to tell"}}, "r²SCAN+rVV10_structure_at_the_top_by_the_layered_hexagonal_structure": {"cell_A": [[9.697, 0.0, 0.0], [0.0, 11.197, 0.0], [0.0, 0.0, 9.947]], "fractional_positions": {"Ga": "0.0070 0.9991 0.9700; 0.1698 0.2447 0.9688; 0.0012 0.1627 0.2159; 0.1668 0.4109 0.2138; 0.9912 0.9985 0.4717; 0.1593 0.2460 0.4731; 0.9987 0.1660 0.7252; 0.1644 0.4112 0.7253; 0.0034 0.5006 0.9633; 0.1675 0.7566 0.9441; 0.0054 0.6726 0.2169; 0.1657 0.9234 0.2465; 0.9950 0.5008 0.4779; 0.1636 0.7516 0.4943; 0.0002 0.6664 0.7235; 0.1638 0.9228 0.6981; 0.3315 0.0000 0.9691; 0.4943 0.2490 0.9471; 0.3331 0.1689 0.2435; 0.4950 0.4032 0.2125; 0.5084 0.2455 0.4939; 0.3314 0.1633 0.7009; 0.3320 0.4979 0.9548; 0.4986 0.7520 0.9453; 0.4977 0.9301 0.2228; 0.5040 0.7544 0.4949; 0.5017 0.9225 0.7185; 0.8348 0.2523 0.9621; 0.6624 0.1625 0.1938; 0.6709 0.9989 0.4720; 0.8298 0.2454 0.4778; 0.6678 0.1625 0.7432; 0.8365 0.4161 0.7215; 0.6659 0.5009 0.9485; 0.8377 0.7481 0.9631; 0.8361 0.9218 0.1951; 0.6710 0.5001 0.4931; 0.8355 0.7533 0.4788; 0.6733 0.6713 0.7209; 0.8351 0.9189 0.7444", "Mg": "0.3357 0.0010 0.4731; 0.5011 0.4145 0.7277; 0.3327 0.6679 0.7238; 0.6638 0.9983 0.9680", "Zr": "0.3284 0.6684 0.2113; 0.3325 0.4944 0.4843; 0.8341 0.4137 0.2203; 0.6661 0.6720 0.2216", "N": "0.0007 0.0009 0.2185; 0.1639 0.2473 0.2190; 0.9952 0.1640 0.4741; 0.1504 0.4104 0.4666; 0.9981 0.0019 0.7227; 0.1652 0.2470 0.7223; 0.9994 0.1672 0.9666; 0.1678 0.4138 0.9716; 0.0122 0.5082 0.2159; 0.1602 0.7613 0.2199; 0.9986 0.6649 0.4771; 0.1565 0.9155 0.4718; 0.0003 0.4985 0.7247; 0.1610 0.7560 0.7183; 0.0050 0.6658 0.9625; 0.1691 0.9173 0.9727; 0.3303 0.0047 0.2333; 0.4999 0.2431 0.2189; 0.3329 0.1790 0.4729; 0.5145 0.4110 0.4791; 0.3316 0.9986 0.7090; 0.5005 0.2403 0.7217; 0.3335 0.1647 0.9712; 0.4983 0.4181 0.9595; 0.3334 0.4871 0.2356; 0.4963 0.7667 0.2197; 0.3345 0.6757 0.4583; 0.5098 0.9156 0.4787; 0.3240 0.4966 0.7007; 0.5085 0.7517 0.7200; 0.3315 0.6639 0.9779; 0.4903 0.9130 0.9619; 0.6682 0.9990 0.2087; 0.8325 0.2382 0.2156; 0.6690 0.1627 0.4690; 0.8323 0.4144 0.4564; 0.6711 0.9991 0.7303; 0.8324 0.2524 0.7242; 0.6663 0.1760 0.9672; 0.8342 0.4206 0.9850; 0.6513 0.4938 0.2168; 0.8449 0.7566 0.2177; 0.6688 0.6649 0.4583; 0.8315 0.9144 0.4677; 0.6770 0.5060 0.7244; 0.8364 0.7524 0.7239; 0.6659 0.6672 0.9834; 0.8425 0.9129 0.9711"}}, "run_times": ["one route's r²SCAN+rVV10 relaxations and elastic bands in our DFT code, with starts and steps from PET-MAD (96 atoms): 1,064 s on 8 vCPUs (AMD EPYC 9755).", "a search for paths with PET-MAD, and its r²SCAN+rVV10 saddles in our DFT code, 2 runs (96 atoms): 3,013 to 6,460 s each on 16 vCPUs (AMD EPYC 9755).", "r²SCAN+rVV10 single points in our DFT code, with a search for lower electronic states and Bader charges (96 atoms): 560 s on 8 vCPUs (AMD EPYC 9755).", "the phases, bands and saddle relaxed again in r²SCAN, in our DFT code, with steps from PET-MAD (96 atoms): 647 s on 8 vCPUs (AMD EPYC 9755).", "r²SCAN single points in our DFT code, with a search for lower electronic states (96 atoms): 309 s on 8 vCPUs (AMD EPYC 9755).", "the phases, bands and saddle relaxed again in PBEsol, in our DFT code, with steps from PET-MAD (96 atoms): 529 s on 8 vCPUs (AMD EPYC 9755).", "PBEsol single points in our DFT code, with a search for lower electronic states (96 atoms): 72 s on 8 vCPUs (AMD EPYC 9755).", "the phases, bands and saddle relaxed again in LDA, in our DFT code, with steps from PET-MAD (96 atoms): 483 s on 8 vCPUs (AMD EPYC 9755).", "LDA single points in our DFT code, with a search for lower electronic states (96 atoms): 117 s on 8 vCPUs (AMD EPYC 9755).", "HSE06 single points in our DFT code, with a search for lower electronic states (96 atoms): 31 s on one H100.", "r²SCAN+rVV10 single points in our DFT code, with a search for lower electronic states and Berry phases (96 atoms): 569 s on 8 vCPUs (AMD EPYC 9755).", "r²SCAN single points in our DFT code, with a search for lower electronic states and Berry phases (96 atoms): 618 s on 8 vCPUs (AMD EPYC 9755).", "PBEsol single points in our DFT code, with a search for lower electronic states and Berry phases (96 atoms): 312 s on 8 vCPUs (AMD EPYC 9755).", "LDA single points in our DFT code, with a search for lower electronic states and Berry phases (96 atoms): 131 s on 8 vCPUs (AMD EPYC 9755)."]}